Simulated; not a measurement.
{"formula": "Y3ZnAl2", "space_group": "P-3m1", "property": "electric field gradients and quadrupole couplings", "method": {"name": "r²SCAN", "program": "dft", "known_error": "In our tests on 74 crystals, 83 quadrupole couplings of various elements lay typically 10% from the measured ones, and within 25% four times in five, though small ones can be far off."}, "notes": ["The gradients are for atoms at rest. Vzz is the tensor's principal value of largest size. A coupling is the size of eQVzz/h, for the isotope's tabulated quadrupole moment Q (Stone, IAEA, INDC(NDS)-0833, 2021). A site's number counts its element's sites in the structure's order."], "caution": "Some of these results are doubtful; see the notes after them.", "values": {"sites": {"Y1": {"Vzz_1e21_V_per_m2": -0.13, "asymmetry": 0.0}, "Y2": {"Vzz_1e21_V_per_m2": 0.68, "asymmetry": 0.0}, "Y3": {"Vzz_1e21_V_per_m2": -0.38, "asymmetry": 0.0}, "Zn": {"Vzz_1e21_V_per_m2": 0.2, "asymmetry": 0.0, "isotope": "67Zn", "quadrupole_coupling_size_MHz": 0.593, "highest_NQR_line_MHz": 0.178}, "Al1": {"Vzz_1e21_V_per_m2": -0.14, "asymmetry": 0.0, "Vzz_axis": "along c (towards a neighbouring Y)", "isotope": "27Al", "quadrupole_coupling_size_MHz": 0.489, "highest_NQR_line_MHz": 0.147}, "Al2": {"Vzz_1e21_V_per_m2": -0.14, "asymmetry": 0.0, "Vzz_axis": "along c (towards a neighbouring Y)", "isotope": "27Al", "quadrupole_coupling_size_MHz": 0.501, "highest_NQR_line_MHz": 0.15}, "Al3": {"Vzz_1e21_V_per_m2": 0.17, "asymmetry": 0.0, "Vzz_axis": "along c (towards a neighbouring Y)", "isotope": "27Al", "quadrupole_coupling_size_MHz": 0.596, "highest_NQR_line_MHz": 0.179}}}, "structure": {"cell": {"a": 5.084, "c": 12.458}, "sites": [["Y", "2c", 0, 0, 0.2479], ["Y", "2d", "1/3", "2/3", 0.0837], ["Y", "2d", "1/3", "2/3", 0.586], ["Zn", "2d", "1/3", "2/3", 0.8338], ["Al", "1a", 0, 0, 0], ["Al", "1b", 0, 0, 0.5], ["Al", "2d", "1/3", "2/3", 0.3322]], "relaxed_in": "r²SCAN", "starting_structure": "a guess, made by putting other elements into a known structure and scaling its cell"}, "ground_state": {"method": "r²SCAN", "program": "dft", "energy_above_hull_meV_per_atom": 15, "magnetic_order": "none"}, "notes_on_the_results": {"notes": ["At Al1, a coarser mesh of k-points changes the gradient by 16%.", "At Al2, a coarser mesh of k-points changes the gradient by 5%.", "By Löwdin's projections, Al1's p orbital along the axis of Vzz holds 0.91 electrons, and the two across it 0.91 each on average; Al2's p orbital along the axis of Vzz holds 0.79 electrons, and the two across it 0.78 each on average; Al3's p orbital along the axis of Vzz holds 0.84 electrons, and the two across it 0.85 each on average. These counts move charge from anions to cations, so they compare only between sites with like neighbours, and to about 0.03 electron. In our tests an imbalance of under 0.2 electron followed the gradient poorly.", "At Y1, Y2, Y3 and Zn, a coarser mesh of k-points may change the gradient by up to a quarter, or by 0.04 × 10²¹ V/m² where it is small."]}, "run_times": {"this_property": ["r²SCAN single point with electric field gradients (12 atoms, 845 k-points): 9 s on 16 vCPUs (AMD EPYC).", "r²SCAN single point with electric field gradients (12 atoms, 400 k-points): 34 s on 4 vCPUs (Intel Xeon).", "r²SCAN single point (12 atoms, 400 k-points): 56 s on 4 vCPUs (Intel Xeon).", "Together these used 8.4 vCPU-minutes."]}}